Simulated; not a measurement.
{"formula": "KAc(SO4)2", "space_group": "P-1", "property": "electric field gradients and quadrupole couplings", "method": {"name": "r²SCAN", "program": "dft", "known_error": "In our tests on 74 crystals, 83 quadrupole couplings of various elements lay typically 10% from the measured ones, and within 25% four times in five, though small ones can be far off."}, "notes": ["The gradients are for atoms at rest. Vzz is the tensor's principal value of largest size. A coupling is the size of eQVzz/h, for the isotope's tabulated quadrupole moment Q (Stone, IAEA, INDC(NDS)-0833, 2021). A site's number counts its element's sites in the structure's order.", "We haven't compared a gradient at Ac with measurement, so the known error doesn't cover it.", "The values leave out spin–orbit coupling.", "The remaining notes are on the crystal's structure and ground state.", "The gap in r²SCAN is typically 20 to 30% too narrow, by our tests."], "structure": {"cell": {"a": 5.453, "b": 7.109, "c": 8.637, "alpha": 87.51, "beta": 88.43, "gamma": 90.16}, "sites": [["K", "2i", 0.2516, 0.1556, 0.3183], ["Ac", "2i", 0.2022, 0.3266, 0.8037], ["S", "2i", 0.2622, 0.6804, 0.4322], ["S", "2i", 0.2654, 0.8098, 0.9486], ["O", "2i", 0.0428, 0.8039, 0.4236], ["O", "2i", 0.0779, 0.6635, 0.9142], ["O", "2i", 0.1864, 0.8888, 0.0967], ["O", "2i", 0.2479, 0.5493, 0.3029], ["O", "2i", 0.2636, 0.5802, 0.5846], ["O", "2i", 0.2814, 0.9548, 0.8223], ["O", "2i", 0.488, 0.7955, 0.4094], ["O", "2i", 0.4936, 0.285, 0.0373]], "relaxed_in": "r²SCAN", "starting_structure": "a guess, made by putting other elements into another crystal's structure, and relaxing or resizing it with learned potentials"}, "values": {"sites": {"K": {"Vzz_1e21_V_per_m2": 1.35, "asymmetry": 0.49, "Vzz_axis": "at 72° to its shortest bond (to O)", "isotope": "39K", "quadrupole_coupling_size_MHz": 1.97, "highest_NQR_line_MHz": 1.02}, "Ac": {"Vzz_1e21_V_per_m2": 17.0, "asymmetry": 0.62}, "S1": {"Vzz_1e21_V_per_m2": 0.44, "asymmetry": 0.54, "isotope": "33S", "quadrupole_coupling_size_MHz": 0.74, "highest_NQR_line_MHz": 0.388}, "S2": {"Vzz_1e21_V_per_m2": 1.21, "asymmetry": 0.76, "isotope": "33S", "quadrupole_coupling_size_MHz": 2.03, "highest_NQR_line_MHz": 1.11}, "O1": {"Vzz_1e21_V_per_m2": 13.0, "asymmetry": 0.13, "isotope": "17O", "quadrupole_coupling_size_MHz": 8.06, "highest_NQR_line_MHz": 2.41}, "O2": {"Vzz_1e21_V_per_m2": 13.1, "asymmetry": 0.12, "isotope": "17O", "quadrupole_coupling_size_MHz": 8.11, "highest_NQR_line_MHz": 2.43}, "O3": {"Vzz_1e21_V_per_m2": 12.9, "asymmetry": 0.14, "isotope": "17O", "quadrupole_coupling_size_MHz": 8.0, "highest_NQR_line_MHz": 2.39}, "O4": {"Vzz_1e21_V_per_m2": 13.1, "asymmetry": 0.14, "isotope": "17O", "quadrupole_coupling_size_MHz": 8.08, "highest_NQR_line_MHz": 2.41}, "O5": {"Vzz_1e21_V_per_m2": 13.7, "asymmetry": 0.09, "isotope": "17O", "quadrupole_coupling_size_MHz": 8.48, "highest_NQR_line_MHz": 2.54}, "O6": {"Vzz_1e21_V_per_m2": 13.3, "asymmetry": 0.12, "isotope": "17O", "quadrupole_coupling_size_MHz": 8.24, "highest_NQR_line_MHz": 2.46}, "O7": {"Vzz_1e21_V_per_m2": 13.1, "asymmetry": 0.14, "isotope": "17O", "quadrupole_coupling_size_MHz": 8.11, "highest_NQR_line_MHz": 2.42}, "O8": {"Vzz_1e21_V_per_m2": 13.3, "asymmetry": 0.14, "isotope": "17O", "quadrupole_coupling_size_MHz": 8.23, "highest_NQR_line_MHz": 2.46}}}, "ground_state": {"method": "r²SCAN", "program": "dft", "energy_above_hull_meV_per_atom": 0, "magnetic_order": "none"}, "run_times": {"this_property": ["r²SCAN single point with electric field gradients (24 atoms, 120 k-points): 52 s on 16 vCPUs (Intel Xeon)."]}}